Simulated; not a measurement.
{"formula": "NaO3", "space_group": "Imm2", "property": "dielectric response", "method": {"name": "r²SCAN finite displacements for the vibrations and the Born charges, by forces and Berry phases, and HSE06 perturbation theory for the electronic permittivity, at 0 K, in its magnetic order and averaged over that order's domains", "program": "dft", "known_error": "In our tests of this method on magnetic insulators in which HSE06 gave a value, most of them with a U, the electronic permittivity was typically 5% from the measured one (12 crystals, whose mean errors reached 10%), and the static one typically 7% (15, many measured at room temperature, whose mean errors reached 21%)."}, "notes": ["Perturbation theory here doesn't take r²SCAN with spin, so the electronic permittivity is HSE06's, on the same structure.", "The indices and the reflectance, at normal incidence, hold well below the gap and above the vibrations, and the polarisability is by Clausius and Mossotti's relation. A single permittivity is a mean over directions, and the single index and the reflectance follow from the mean electronic permittivity. The principal indices are listed lowest first, and the birefringence is their spread.", "Tensors have x along a and y in the plane of a and b, and a Born tensor is that of the atom at its site's listed position, with a row for each direction of the field. An element's sites are numbered in the structure's order.", "The listed frequencies are harmonic, at Γ and transverse, with each degenerate set given once. Stability away from Γ wasn't calculated.", "The static permittivity is for a cell that keeps its shape, so it leaves out any part from a piezoelectric strain.", "The remaining notes are on the crystal's structure and ground state.", "r²SCAN can choose the wrong magnetic order, or give one to a crystal that really has none."], "caution": "The crystal's structure or ground state is in some doubt; see the notes after the results.", "structure": {"cell": {"a": 3.433, "b": 5.307, "c": 5.684}, "sites": [["Na", "2a", 0, 0, 0], ["O", "2a", 0, 0, 0.4871], ["O", "4d", 0, 0.21, 0.6186]], "relaxed_in": "r²SCAN", "starting_structure": "a measured one from the Crystallography Open Database"}, "values": {"static_permittivity": 4.45, "electronic_permittivity": 2.32, "ionic_permittivity": 2.13, "refractive_index": 1.52, "principal_refractive_indices": [1.363, 1.389, 1.779], "birefringence": 0.416, "reflectance_below_the_gap": 0.043, "electronic_polarisability_Å3_per_formula_unit": 3.77, "static_permittivity_tensor": [[3.32, 0, 0], [0, 6.45, 0], [0, 0, 3.57]], "electronic_permittivity_tensor": [[1.86, 0, 0], [0, 3.16, 0], [0, 0, 1.93]], "born_charges_e": [{"site": "Na", "mean": 1.11, "tensor": [[1.01, 0, 0], [0, 1.24, 0], [0, 0, 1.07]]}, {"site": "O1", "mean": 0.63, "tensor": [[0.04, 0, 0], [0, 2.01, 0], [0, 0, -0.15]]}, {"site": "O2", "mean": -0.87, "tensor": [[-0.52, 0, 0], [0, -1.63, -0.65], [0, 0.18, -0.46]]}], "infrared_active_frequencies_cm-1": [145, 166, 205, 240, 251, 666, 890, 1101], "permittivity_that_each_adds": [0.08, 0.45, 0.54, 0.4, 0.41, 0.01, 0.23, 0.0], "other_optical_frequencies_cm-1": [162], "highest_polar_longitudinal_frequency_cm-1": 1101}, "ground_state": {"method": "r²SCAN", "program": "dft", "energy_above_hull_meV_per_atom": 31, "magnetic_order": "antiferromagnetic"}, "notes_on_the_results": {"notes": ["Of the 2.13 that the ions add to the mean permittivity, 0.54 comes from the vibration at 205 cm⁻¹ (kinetic energy 67% Na and 33% O), 0.45 from that at 166 cm⁻¹ (71% O and 29% Na) and 0.41 from that at 251 cm⁻¹ (62% O and 38% Na). The polar vibrations' mean frequency, weighted by what each adds and taken over inverse squares, is 218 cm⁻¹. That leaves out those under 166 cm⁻¹, which together add only 0.08.", "The lowest optical vibration's kinetic energy is 73% O and 27% Na, and the highest one's 100% O.", "For comparison, the crystal was relaxed again and calculated wholly in PBEsol. Its volume there is 2.8% larger. Its gap on the k-mesh is then 0.96 eV. That gives a mean electronic permittivity of 3.16 and a static one of 5.51, with the lowest vibration at 154 cm⁻¹. That relaxation, and any run in PBEsol with phonons or Berry phases, count in this record's times, but not in its values.", "The remaining notes are on the crystal's structure and ground state.", "Where a spin is spread over several atoms, as here, the gap in r²SCAN was typically about half of HSE06's in our tests."]}, "run_times": {"this_property": ["r²SCAN finite-difference Γ-point phonons with their ground state (8 atoms, 144 k-points, spin-polarised): 34 s on one H100 GPU.", "r²SCAN single point with Berry-phase polarisation, 10 runs (8 atoms, 245 k-points, spin-polarised): 33 s to 1.9 min each on 4 vCPUs (Intel Xeon), summing to 10 min.", "r²SCAN single point with Berry-phase polarisation, 5 runs (8 atoms, 245 k-points, spin-polarised): 15 to 28 s each on 16 vCPUs, summing to 90 s.", "HSE06 single point (8 atoms, 45 k-points, spin-polarised): 12 s on 16 vCPUs (AMD EPYC).", "HSE06 DFPT permittivity and Born charges with their ground state (8 atoms, 45 k-points, spin-polarised): 4.8 min on 16 vCPUs (Intel Xeon).", "PBEsol single point, 2 runs (8 atoms, spin-polarised): 3 s (96 k-points) and 17 s (384 k-points) on 4 vCPUs.", "PBEsol relaxation (8 atoms, 192 k-points, spin-polarised, 8 steps): 12 s on 4 vCPUs (Intel Xeon Platinum 8488C).", "PBEsol single point with band energies, 2 runs (8 atoms, 384 k-points, spin-polarised): 12 s (bands at 52 k-points) and 22 s (bands at 340 k-points) on 4 vCPUs.", "PBEsol DFPT Γ-point phonons, permittivity and Born charges with their ground state (8 atoms, 243 k-points, 400-point k-mesh for the field's response in a reduced basis, 864-point k-mesh for the sum of the electric susceptibility, spin-polarised): 13 min on 4 vCPUs (Intel Xeon Platinum 8488C).", "Together these used 3.4 vCPU-hours and 34 s of an H100."]}}